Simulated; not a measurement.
{"formula": "CePdAl3", "space_group": "I4mm", "property": "magnetic moments under pressure", "method": {"name": "r²SCAN, from cells of slightly less and more volume with the shape and atoms relaxed, at 0 K", "program": "dft", "known_error": "In our tests of r²SCAN on three strongly magnetic metals, the net moment's fall with pressure was within 12% of the measured one in two of them, but three times too small in YFe₂, and in 29 crystals whose d ln m/d ln V was 1 or more, another meta-GGA found no magnetic order in half, and typically differed by a factor of two in the rest."}, "notes": ["The remaining notes are on the crystal's structure and ground state.", "r²SCAN leaves the 4f electron of trivalent Ce at the Fermi level, which can make an insulator a metal. A partly filled 4f shell has several states in r²SCAN, and a calculation can end in one that is up to 0.1 eV per atom above the lowest.", "r²SCAN can give a metal moments that are too large, or that the real one lacks, and can choose the wrong order."], "caution": "Some of these results are doubtful; see the notes after them.", "values": {"log_moment_slope_with_log_volume": 1.19, "hydrostatic_bulk_modulus_GPa": 86.7}, "structure": {"cell": {"a": 4.311, "c": 10.708}, "sites": [["Ce", "2a", 0, 0, 0], ["Pd", "2a", 0, 0, 0.3574], ["Al", "2a", 0, 0, 0.5865], ["Al", "4b", 0, 0.5, 0.2415]], "relaxed_in": "r²SCAN", "starting_structure": "a calculated one from the Open Quantum Materials Database"}, "ground_state": {"method": "r²SCAN", "program": "dft", "energy_above_hull_meV_per_atom": 0, "magnetic_order": "antiferromagnetic", "kind_of_order_is_decided_in_this_method": false}, "notes_on_the_results": {"notes": ["With 2% less and more volume (steps of 0.02 in ln V), and the shape and atoms relaxed, in the same magnetic order, the pressure changes by +1.80 and −1.66 GPa, which is a bulk modulus of 86.7 GPa. Each 1% of volume changes a by 0.36% and c by 0.28%.", "The integral of the spin density's size, which is 0.21 μB per atom, changes by −2.48% when squeezed and by +2.26% when stretched, so d ln m/d ln V is 1.19.", "Its elastic constants didn't settle whether the structure is mechanically stable, and these results are for it with its symmetry kept.", "The remaining notes are on the crystal's structure and ground state.", "The magnetic order is undecided, since the lowest states are too close to rank with confidence."]}, "run_times": {"this_property": ["r²SCAN relaxation in a fixed cell, 7 runs (10 atoms, 480 k-points, spin-polarised): from 2.5 min (2 steps) to 3.9 min (3 steps) on 16 vCPUs (AMD EPYC), summing to 22 min."]}}